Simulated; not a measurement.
{"material": "amorphous Ta₂O₅ on GaSb", "family": "amorphous insulators on silicon, germanium and other cubic channels", "design": {"channel": "GaSb", "host": "Ta", "guest": null, "share": 0.4, "nitrogen": 0}, "what": "one periodic stack of amorphous Ta₂O₅ and GaSb(001), with two interfaces", "formula": "Ga48Ta42O117Sb40", "method": "A stack is periodic, with two abrupt interfaces on GaSb(001), and has no native oxide, interlayer, hydrogen or fixed charge. Both of the channel's faces end in Ga. The insulator has just enough extra anions to take the electrons of the faces' cut bonds. The insulator was melted and quenched between the faces by the learned potential PET-MAD, with every mass set to 25 u, under restraints that keep the channel whole, its back bonds free of anions, the anions apart and the film unpolarised. Then r²SCAN relaxed it for up to about eight steps at one k-point, with the channel's inner planes held, and lined up the two sides by the potentials at their atoms. The insulator's edges are medians over 6 cells of the glass alone, which PET-MAD quenched and r²SCAN relaxed. They are from PBE0 with 1/ε∞ of exact exchange, in one snapshot of PET-MAD's zero-point and 300 K vibrations. The channel's edges are HSE06's at r²SCAN's lattice, with the valence edge raised as spin–orbit coupling raises r²SCAN's. The code is our DFT code, but for the channel's lattice and spin–orbit shift and the glass's ε∞, which are VASP's.", "check_against_measurements": {"summary": "This method failed its check, against internal photoemission from one group on 12 channels and photoemission from seven groups on silicon. Between channels, a change in the insulator's conduction edge over the channel's valence edge was 0.68 eV off (root mean square), where 0.5 was allowed and predicting no change gives 0.70. A change of insulator was 0.69 eV off for electrons, against 0.64, and 0.87 for holes, against 0.92. Without silica, both were about twice as far off as predicting no change. Against internal photoemission, the conduction edges of insulators other than silica lay 0.5 eV too low on silicon, on average, and 0.5 eV too high on germanium. Barriers for holes were 0.7 eV too high on average, and Al₂O₃'s and HfO₂'s on silicon 0.9 to 2.3 eV too high. Nine of the alloy channels weren't compared, SiGe among them. The channel's gap, which the barrier for electrons subtracts, is unchecked, as are the density, the permittivity and the bonds.", "properties": {}}, "caveats": ["The potential feels no long-range field, and it sets where the ions near the interface end up, and so the interface's dipole. Melting eight pairs again in r²SCAN moved their mean barriers by up to 0.7 eV, and the standard errors leave that out.", "A stack has a gap if r²SCAN gives it over 0.3 eV at its one k-point. The others are averaged in, and the mean is unsound if they are the majority.", "By our own rule, a cell is partly crystallised if its cations' strongest Bragg peak is over half a perfect crystal's. Glassy ones have 0.15 to 0.4 of it, and some lie between.", "The hybrid's gaps of these glasses can miss those of real films by about 2 eV either way. Silica's is 9.9 eV against a measured 8.9 (Afanas'ev and Stesmans, 2000)."], "this_stack": {"electron_barrier_ev": 1.182, "hole_barrier_ev": 3.981, "r2scan_gap_at_one_k_point_ev": 1.112}, "mean_of_all_stacks": {"electron_barrier_ev": 1.364, "hole_barrier_ev": 3.799, "percent_with_a_gap": 100.0}, "partly_crystallised": false, "strongest_bragg_peak_of_the_cations": 0.238, "mean_atom_of_the_channel_faces": {"bonds_to_insulator_anions": 2.062, "bonds_to_insulator_cations": 0.062, "bonds_along_the_face": 0.0, "share_with_under_four_bonds": 0.0}, "largest_force_left_ev_angstrom": 0.094, "quench_ps": 13.8, "structure_from_learned_potential": {"lattice_angstrom": [[12.272, 0.0, 0.0], [0.0, 12.272, 0.0], [0.0, 0.0, 34.063]], "sites_fractional": [["Ga", 0.0194, 0.03, 0.4465], ["Ga", 0.2165, 0.2336, 0.4476], ["Ga", 0.0209, 0.5109, 0.4468], ["Ga", 0.2123, 0.7223, 0.4495], ["Ga", 0.5125, 0.0536, 0.4604], ["Ga", 0.7245, 0.2439, 0.4507], ["Ga", 0.5361, 0.5244, 0.4466], ["Ga", 0.7265, 0.732, 0.4579], ["Sb", 0.1168, 0.3698, 0.4003], ["Sb", 0.373, 0.1312, 0.4076], ["Sb", 0.1243, 0.8789, 0.4058], ["Sb", 0.3761, 0.6286, 0.4093], ["Sb", 0.6286, 0.3784, 0.4005], ["Sb", 0.867, 0.1312, 0.4069], ["Sb", 0.6169, 0.8861, 0.4159], ["Sb", 0.8663, 0.6257, 0.4095], ["Ga", 0.9927, 0.2461, 0.3587], ["Ga", 0.2525, 0.0013, 0.3615], ["Ga", 0.9963, 0.7488, 0.363], ["Ga", 0.2525, 0.5005, 0.3619], ["Ga", 0.4966, 0.251, 0.36], ["Ga", 0.7456, 0.9953, 0.3635], ["Ga", 0.5009, 0.7558, 0.3644], ["Ga", 0.7544, 0.505, 0.3595], ["Sb", 0.125, 0.125, 0.3152], ["Sb", 0.375, 0.375, 0.3152], ["Sb", 0.125, 0.625, 0.3152], ["Sb", 0.375, 0.875, 0.3152], ["Sb", 0.625, 0.125, 0.3152], ["Sb", 0.875, 0.375, 0.3152], ["Sb", 0.625, 0.625, 0.3152], ["Sb", 0.875, 0.875, 0.3152], ["Ga", 0.0, 0.0, 0.2702], ["Ga", 0.25, 0.25, 0.2702], ["Ga", 0.0, 0.5, 0.2702], ["Ga", 0.25, 0.75, 0.2702], ["Ga", 0.5, 0.0, 0.2702], ["Ga", 0.75, 0.25, 0.2702], ["Ga", 0.5, 0.5, 0.2702], ["Ga", 0.75, 0.75, 0.2702], ["Sb", 0.125, 0.375, 0.2252], ["Sb", 0.375, 0.125, 0.2252], ["Sb", 0.125, 0.875, 0.2252], ["Sb", 0.375, 0.625, 0.2252], ["Sb", 0.625, 0.375, 0.2252], ["Sb", 0.875, 0.125, 0.2252], ["Sb", 0.625, 0.875, 0.2252], ["Sb", 0.875, 0.625, 0.2252], ["Ga", 0.0, 0.25, 0.1801], ["Ga", 0.25, 0.0, 0.1801], ["Ga", 0.0, 0.75, 0.1801], ["Ga", 0.25, 0.5, 0.1801], ["Ga", 0.5, 0.25, 0.1801], ["Ga", 0.75, 0.0, 0.1801], ["Ga", 0.5, 0.75, 0.1801], ["Ga", 0.75, 0.5, 0.1801], ["Sb", 0.125, 0.125, 0.1351], ["Sb", 0.375, 0.375, 0.1351], ["Sb", 0.125, 0.625, 0.1351], ["Sb", 0.375, 0.875, 0.1351], ["Sb", 0.625, 0.125, 0.1351], ["Sb", 0.875, 0.375, 0.1351], ["Sb", 0.625, 0.625, 0.1351], ["Sb", 0.875, 0.875, 0.1351], ["Ga", 0.0026, 0.998, 0.0901], ["Ga", 0.2451, 0.2536, 0.0895], ["Ga", 0.9979, 0.4977, 0.0912], ["Ga", 0.2492, 0.7559, 0.0903], ["Ga", 0.5023, 0.9978, 0.0889], ["Ga", 0.745, 0.2588, 0.0907], ["Ga", 0.5012, 0.4992, 0.0918], ["Ga", 0.7531, 0.7521, 0.0881], ["Sb", 0.1107, 0.3694, 0.0437], ["Sb", 0.3765, 0.1305, 0.0464], ["Sb", 0.1336, 0.885, 0.0437], ["Sb", 0.3801, 0.6307, 0.0498], ["Sb", 0.632, 0.3903, 0.0454], ["Sb", 0.8774, 0.134, 0.0484], ["Sb", 0.6339, 0.8884, 0.0414], ["Sb", 0.8649, 0.6065, 0.0479], ["Ga", 0.0167, 0.2095, 0.995], ["Ga", 0.2475, 0.0306, 0.9969], ["Ga", 0.0088, 0.7279, 0.0144], ["Ga", 0.2543, 0.4957, 0.0103], ["Ga", 0.472, 0.2918, 0.0083], ["Ga", 0.7336, 0.0562, 0.9992], ["Ga", 0.5413, 0.7177, 0.0074], ["Ga", 0.7276, 0.5197, 0.9859], ["O", 0.6733, 0.4076, 0.9532], ["O", 0.5716, 0.4346, 0.7155], ["Ta", 0.4208, 0.0794, 0.8114], ["O", 0.4368, 0.8369, 0.6018], ["O", 0.0294, 0.1397, 0.7851], ["O", 0.4205, 0.3811, 0.6479], ["O", 0.4295, 0.2576, 0.5045], ["O", 0.9651, 0.2552, 0.7197], ["O", 0.1619, 0.5984, 0.6882], ["Ta", 0.6632, 0.6764, 0.847], ["O", 0.5041, 0.8695, 0.6757], ["Ta", 0.1421, 0.6221, 0.9304], ["Ta", 0.7995, 0.427, 0.822], ["O", 0.5249, 0.6489, 0.7262], ["Ta", 0.3431, 0.9691, 0.9023], ["Ta", 0.5609, 0.7328, 0.6796], ["O", 0.2779, 0.7193, 0.576], ["Ta", 0.9002, 0.898, 0.9433], ["O", 0.5524, 0.6481, 0.8828], ["O", 0.6841, 0.0355, 0.7088], ["Ta", 0.2932, 0.0837, 0.7108], ["O", 0.4391, 0.2389, 0.8163], ["Ta", 0.0934, 0.0784, 0.5272], ["O", 0.3365, 0.9798, 0.957], ["Ta", 0.3686, 0.4091, 0.9364], ["O", 0.9293, 0.8214, 0.8462], ["O", 0.0302, 0.9247, 0.9164], ["O", 0.5976, 0.8864, 0.76], ["O", 0.3945, 0.058, 0.5921], ["Ta", 0.6445, 0.2727, 0.9336], ["O", 0.2581, 0.0863, 0.8176], ["O", 0.1278, 0.1245, 0.4685], ["O", 0.3894, 0.3713, 0.7328], ["Ta", 0.2038, 0.7072, 0.8064], ["O", 0.9982, 0.707, 0.917], ["O", 0.5161, 0.6383, 0.5568], ["O", 0.7922, 0.9646, 0.7994], ["O", 0.3579, 0.3886, 0.9956], ["O", 0.322, 0.9896, 0.6682], ["O", 0.6079, 0.4132, 0.5584], ["O", 0.3516, 0.7191, 0.8107], ["O", 0.9076, 0.8081, 0.9858], ["O", 0.8075, 0.7517, 0.5972], ["O", 0.8712, 0.2592, 0.8334], ["O", 0.8722, 0.3858, 0.7757], ["O", 0.558, 0.1888, 0.5567], ["O", 0.1238, 0.8466, 0.6044], ["Ta", 0.4318, 0.6968, 0.9169], ["O", 0.1737, 0.5502, 0.7997], ["O", 0.3529, 0.2762, 0.5798], ["O", 0.1229, 0.7075, 0.8549], ["O", 0.0035, 0.5661, 0.7344], ["Ta", 0.6123, 0.5446, 0.5318], ["O", 0.1702, 0.7087, 0.752], ["O", 0.4377, 0.5435, 0.9373], ["O", 0.3612, 0.5303, 0.5999], ["O", 0.5554, 0.6622, 0.6323], ["O", 0.2081, 0.7403, 0.5024], ["O", 0.4124, 0.1791, 0.6914], ["O", 0.1569, 0.9332, 0.5361], ["O", 0.7902, 0.8677, 0.9077], ["Ta", 0.4725, 0.8016, 0.7797], ["O", 0.0057, 0.4351, 0.6645], ["O", 0.007, 0.6972, 0.6391], ["O", 0.9439, 0.8116, 0.6939], ["Ta", 0.9044, 0.1977, 0.8825], ["O", 0.6069, 0.1665, 0.473], ["O", 0.188, 0.189, 0.701], ["Ta", 0.9057, 0.5797, 0.9061], ["O", 0.981, 0.0105, 0.4983], ["O", 0.014, 0.0659, 0.578], ["Ta", 0.279, 0.711, 0.7036], ["O", 0.7669, 0.5795, 0.5435], ["O", 0.8512, 0.5381, 0.9531], ["O", 0.6322, 0.6211, 0.4776], ["O", 0.811, 0.1137, 0.6383], ["O", 0.4427, 0.0323, 0.5075], ["O", 0.3211, 0.5706, 0.736], ["Ta", 0.9631, 0.0678, 0.6284], ["O", 0.7884, 0.2582, 0.9106], ["O", 0.1488, 0.1367, 0.9759], ["O", 0.7847, 0.6547, 0.8832], ["O", 0.7872, 0.1505, 0.7618], ["O", 0.2244, 0.8869, 0.8841], ["Ta", 0.1142, 0.3668, 0.5246], ["O", 0.4818, 0.2977, 0.9513], ["O", 0.5794, 0.0343, 0.6326], ["Ta", 0.676, 0.1124, 0.6625], ["O", 0.5261, 0.4548, 0.4953], ["O", 0.1124, 0.6612, 0.9821], ["Ta", 0.8148, 0.9125, 0.8525], ["Ta", 0.3954, 0.1422, 0.5423], ["O", 0.1996, 0.3468, 0.6466], ["O", 0.4567, 0.7555, 0.9647], ["O", 0.6214, 0.2483, 0.6745], ["Ta", 0.5093, 0.3486, 0.842], ["O", 0.0485, 0.9991, 0.8435], ["Ta", 0.6825, 0.0172, 0.7661], ["Ta", 0.4793, 0.3171, 0.6904], ["O", 0.0553, 0.5121, 0.9088], ["O", 0.7076, 0.7833, 0.6794], ["O", 0.0074, 0.7191, 0.5472], ["O", 0.1158, 0.6183, 0.4396], ["Ta", 0.1541, 0.5308, 0.7446], ["O", 0.7222, 0.3189, 0.4974], ["O", 0.0202, 0.4629, 0.4993], ["O", 0.0117, 0.2085, 0.6448], ["Ta", 0.4664, 0.5014, 0.7474], ["O", 0.2402, 0.3167, 0.9231], ["Ta", 0.2984, 0.3883, 0.6071], ["Ta", 0.4374, 0.9621, 0.631], ["Ta", 0.0815, 0.8603, 0.866], ["Ta", 0.9954, 0.5785, 0.6786], ["O", 0.8454, 0.0251, 0.9635], ["Ta", 0.9111, 0.2313, 0.7692], ["O", 0.1875, 0.8207, 0.6849], ["O", 0.4875, 0.4651, 0.8004], ["O", 0.7958, 0.7779, 0.5059], ["O", 0.2352, 0.5077, 0.955], ["O", 0.2424, 0.1303, 0.5346], ["O", 0.1419, 0.3883, 0.7292], ["O", 0.4262, 0.061, 0.8687], ["Ta", 0.1352, 0.0272, 0.7963], ["O", 0.1869, 0.0055, 0.7443], ["O", 0.4318, 0.8421, 0.8949], ["O", 0.0443, 0.2365, 0.5342], ["O", 0.4341, 0.9203, 0.81], ["O", 0.6543, 0.1592, 0.9711], ["O", 0.88, 0.4637, 0.8668], ["O", 0.4121, 0.4007, 0.8803], ["O", 0.2202, 0.3346, 0.4889], ["O", 0.1523, 0.8643, 0.8082], ["O", 0.3852, 0.0793, 0.7564], ["O", 0.3694, 0.6914, 0.6596], ["O", 0.9897, 0.2181, 0.9402], ["O", 0.1786, 0.425, 0.5702], ["Ta", 0.1549, 0.7871, 0.5505], ["O", 0.0723, 0.0088, 0.6619], ["Ta", 0.853, 0.7055, 0.5484], ["O", 0.852, 0.0564, 0.8744], ["O", 0.6866, 0.828, 0.8446], ["O", 0.9104, 0.9114, 0.6316], ["O", 0.739, 0.5668, 0.8151], ["O", 0.664, 0.3636, 0.8275], ["Ta", 0.5776, 0.2922, 0.5184], ["Ta", 0.8452, 0.7644, 0.6551], ["O", 0.5822, 0.0838, 0.7976], ["O", 0.0594, 0.2175, 0.8733], ["O", 0.6455, 0.6384, 0.9851], ["O", 0.2315, 0.0908, 0.902], ["Ta", 0.1461, 0.2003, 0.9195], ["O", 0.3715, 0.799, 0.7367], ["O", 0.5771, 0.264, 0.8835], ["Ta", 0.0655, 0.8533, 0.654], ["Ta", 0.4117, 0.6743, 0.5999], ["Ta", 0.0862, 0.2989, 0.682], ["O", 0.8444, 0.6139, 0.6722], ["O", 0.2782, 0.679, 0.9107], ["O", 0.5622, 0.6957, 0.8034]]}, "structure_after_r2scan": {"lattice_angstrom": [[12.272, 0.0, 0.0], [0.0, 12.272, 0.0], [0.0, 0.0, 34.063]], "sites_fractional": [["Ga", 0.0206, 0.0231, 0.4432], ["Ga", 0.2193, 0.2255, 0.4459], ["Ga", 0.0238, 0.5065, 0.4449], ["Ga", 0.2143, 0.7128, 0.4442], ["Ga", 0.5156, 0.0427, 0.4571], ["Ga", 0.7272, 0.2367, 0.4481], ["Ga", 0.5364, 0.5145, 0.4421], ["Ga", 0.722, 0.7252, 0.4553], ["Sb", 0.1171, 0.3623, 0.3996], ["Sb", 0.3753, 0.127, 0.4066], ["Sb", 0.1263, 0.8745, 0.4039], ["Sb", 0.3801, 0.6236, 0.407], ["Sb", 0.6327, 0.3717, 0.3981], ["Sb", 0.8684, 0.1257, 0.4055], ["Sb", 0.6178, 0.8808, 0.4142], ["Sb", 0.868, 0.6233, 0.4096], ["Ga", 0.9906, 0.2432, 0.3576], ["Ga", 0.2528, 0.0007, 0.3605], ["Ga", 0.9956, 0.7471, 0.362], ["Ga", 0.2498, 0.4981, 0.3617], ["Ga", 0.4952, 0.2486, 0.359], ["Ga", 0.7449, 0.9931, 0.3622], ["Ga", 0.5013, 0.7541, 0.3626], ["Ga", 0.7558, 0.5051, 0.3587], ["Sb", 0.125, 0.125, 0.3152], ["Sb", 0.375, 0.375, 0.3152], ["Sb", 0.125, 0.625, 0.3152], ["Sb", 0.375, 0.875, 0.3152], ["Sb", 0.625, 0.125, 0.3152], ["Sb", 0.875, 0.375, 0.3152], ["Sb", 0.625, 0.625, 0.3152], ["Sb", 0.875, 0.875, 0.3152], ["Ga", 0.0, 0.0, 0.2702], ["Ga", 0.25, 0.25, 0.2702], ["Ga", 0.0, 0.5, 0.2702], ["Ga", 0.25, 0.75, 0.2702], ["Ga", 0.5, 0.0, 0.2702], ["Ga", 0.75, 0.25, 0.2702], ["Ga", 0.5, 0.5, 0.2702], ["Ga", 0.75, 0.75, 0.2702], ["Sb", 0.125, 0.375, 0.2252], ["Sb", 0.375, 0.125, 0.2252], ["Sb", 0.125, 0.875, 0.2252], ["Sb", 0.375, 0.625, 0.2252], ["Sb", 0.625, 0.375, 0.2252], ["Sb", 0.875, 0.125, 0.2252], ["Sb", 0.625, 0.875, 0.2252], ["Sb", 0.875, 0.625, 0.2252], ["Ga", 0.0, 0.25, 0.1801], ["Ga", 0.25, 0.0, 0.1801], ["Ga", 0.0, 0.75, 0.1801], ["Ga", 0.25, 0.5, 0.1801], ["Ga", 0.5, 0.25, 0.1801], ["Ga", 0.75, 0.0, 0.1801], ["Ga", 0.5, 0.75, 0.1801], ["Ga", 0.75, 0.5, 0.1801], ["Sb", 0.125, 0.125, 0.1351], ["Sb", 0.375, 0.375, 0.1351], ["Sb", 0.125, 0.625, 0.1351], ["Sb", 0.375, 0.875, 0.1351], ["Sb", 0.625, 0.125, 0.1351], ["Sb", 0.875, 0.375, 0.1351], ["Sb", 0.625, 0.625, 0.1351], ["Sb", 0.875, 0.875, 0.1351], ["Ga", 0.003, 0.9965, 0.0896], ["Ga", 0.2451, 0.2527, 0.0887], ["Ga", 0.9979, 0.4953, 0.0901], ["Ga", 0.2503, 0.7543, 0.0896], ["Ga", 0.5029, 0.9965, 0.0888], ["Ga", 0.7455, 0.2593, 0.09], ["Ga", 0.4994, 0.4993, 0.0913], ["Ga", 0.7563, 0.7495, 0.0874], ["Sb", 0.1074, 0.3635, 0.0405], ["Sb", 0.3756, 0.1272, 0.045], ["Sb", 0.1315, 0.8806, 0.0415], ["Sb", 0.3768, 0.6262, 0.0468], ["Sb", 0.6298, 0.3897, 0.0436], ["Sb", 0.8756, 0.13, 0.0466], ["Sb", 0.6317, 0.882, 0.0404], ["Sb", 0.8692, 0.605, 0.044], ["Ga", 0.0145, 0.1992, 0.9923], ["Ga", 0.2463, 0.0234, 0.9962], ["Ga", 0.0129, 0.7259, 0.008], ["Ga", 0.2514, 0.4898, 0.0069], ["Ga", 0.4697, 0.2886, 0.0075], ["Ga", 0.7304, 0.0469, 0.999], ["Ga", 0.5405, 0.7117, 0.0052], ["Ga", 0.7271, 0.518, 0.984], ["O", 0.6823, 0.3977, 0.9513], ["O", 0.5736, 0.4023, 0.7145], ["Ta", 0.4152, 0.0627, 0.8105], ["O", 0.4286, 0.82, 0.5983], ["O", 0.0197, 0.1108, 0.7835], ["O", 0.4233, 0.358, 0.6441], ["O", 0.4295, 0.2427, 0.5013], ["O", 0.968, 0.2377, 0.7194], ["O", 0.1638, 0.5769, 0.6855], ["Ta", 0.6616, 0.6594, 0.8403], ["O", 0.5056, 0.8485, 0.6709], ["Ta", 0.1497, 0.6155, 0.9218], ["Ta", 0.7961, 0.4063, 0.8197], ["O", 0.5236, 0.6175, 0.7184], ["Ta", 0.3364, 0.9501, 0.9018], ["Ta", 0.5566, 0.7092, 0.6738], ["O", 0.2761, 0.6984, 0.5695], ["Ta", 0.888, 0.885, 0.9397], ["O", 0.5571, 0.6337, 0.8782], ["O", 0.6827, 0.0182, 0.7055], ["Ta", 0.2882, 0.0578, 0.71], ["O", 0.4317, 0.2209, 0.8159], ["Ta", 0.0937, 0.0677, 0.524], ["O", 0.3338, 0.9688, 0.9557], ["Ta", 0.3671, 0.3994, 0.9341], ["O", 0.9274, 0.8104, 0.8389], ["O", 0.0205, 0.9182, 0.9155], ["O", 0.5931, 0.8721, 0.7564], ["O", 0.3944, 0.0417, 0.5892], ["Ta", 0.6439, 0.2641, 0.933], ["O", 0.2525, 0.0652, 0.815], ["O", 0.131, 0.1136, 0.4657], ["O", 0.3856, 0.3518, 0.7277], ["Ta", 0.2019, 0.6882, 0.8057], ["O", 0.9896, 0.7135, 0.9063], ["O", 0.5072, 0.6232, 0.5508], ["O", 0.7894, 0.9518, 0.7942], ["O", 0.3528, 0.381, 0.9926], ["O", 0.321, 0.9674, 0.6661], ["O", 0.6047, 0.4013, 0.5545], ["O", 0.3481, 0.7032, 0.8072], ["O", 0.8977, 0.7925, 0.9811], ["O", 0.8062, 0.7312, 0.594], ["O", 0.8717, 0.2435, 0.8306], ["O", 0.8695, 0.3679, 0.7732], ["O", 0.5576, 0.1759, 0.554], ["O", 0.1271, 0.8246, 0.6007], ["Ta", 0.4418, 0.6831, 0.9152], ["O", 0.1689, 0.5316, 0.798], ["O", 0.35, 0.2609, 0.5759], ["O", 0.1322, 0.682, 0.8582], ["O", 0.0054, 0.5482, 0.7312], ["Ta", 0.6101, 0.531, 0.5272], ["O", 0.1754, 0.6888, 0.7504], ["O", 0.4427, 0.5307, 0.9358], ["O", 0.3585, 0.513, 0.5989], ["O", 0.5545, 0.6458, 0.6254], ["O", 0.2038, 0.724, 0.4972], ["O", 0.4094, 0.1549, 0.6886], ["O", 0.1517, 0.9165, 0.5314], ["O", 0.7815, 0.8551, 0.9018], ["Ta", 0.4711, 0.787, 0.7763], ["O", 0.009, 0.4137, 0.6619], ["O", 0.0115, 0.6727, 0.635], ["O", 0.9444, 0.7839, 0.6894], ["Ta", 0.9026, 0.1801, 0.8807], ["O", 0.6084, 0.1578, 0.4696], ["O", 0.1858, 0.1664, 0.7004], ["Ta", 0.9031, 0.5752, 0.9007], ["O", 0.9804, 0.0036, 0.4949], ["O", 0.0182, 0.0526, 0.5758], ["Ta", 0.2804, 0.6889, 0.7003], ["O", 0.7657, 0.5653, 0.5373], ["O", 0.8461, 0.5444, 0.9479], ["O", 0.6297, 0.6106, 0.4737], ["O", 0.8129, 0.0899, 0.6347], ["O", 0.4463, 0.0188, 0.5043], ["O", 0.3206, 0.5487, 0.7328], ["Ta", 0.9654, 0.0469, 0.6257], ["O", 0.7837, 0.2409, 0.9066], ["O", 0.1467, 0.1274, 0.9733], ["O", 0.7871, 0.6473, 0.8741], ["O", 0.7801, 0.1398, 0.7582], ["O", 0.2151, 0.8636, 0.8873], ["Ta", 0.1134, 0.3575, 0.5225], ["O", 0.4825, 0.2935, 0.9498], ["O", 0.5793, 0.0117, 0.6286], ["Ta", 0.6762, 0.0905, 0.658], ["O", 0.5282, 0.44, 0.4903], ["O", 0.1126, 0.6737, 0.9697], ["Ta", 0.8101, 0.896, 0.8475], ["Ta", 0.398, 0.1265, 0.5393], ["O", 0.2013, 0.3222, 0.6452], ["O", 0.4526, 0.7471, 0.963], ["O", 0.6199, 0.2257, 0.6688], ["Ta", 0.5052, 0.3312, 0.8407], ["O", 0.0547, 0.9782, 0.8452], ["Ta", 0.6775, 0.004, 0.7626], ["Ta", 0.478, 0.2912, 0.6867], ["O", 0.0507, 0.5098, 0.9046], ["O", 0.7062, 0.7568, 0.6749], ["O", 0.0036, 0.7055, 0.5414], ["O", 0.1238, 0.6055, 0.4309], ["Ta", 0.1557, 0.5122, 0.7429], ["O", 0.7234, 0.3075, 0.4955], ["O", 0.0243, 0.4587, 0.4974], ["O", 0.0125, 0.1864, 0.6444], ["Ta", 0.4677, 0.4767, 0.7437], ["O", 0.2408, 0.3019, 0.9204], ["Ta", 0.2964, 0.3695, 0.605], ["Ta", 0.4346, 0.9442, 0.628], ["Ta", 0.0718, 0.835, 0.8686], ["Ta", 0.9976, 0.5575, 0.6755], ["O", 0.8323, 0.0105, 0.9605], ["Ta", 0.907, 0.2125, 0.7682], ["O", 0.1865, 0.7958, 0.6817], ["O", 0.4855, 0.4424, 0.7969], ["O", 0.7868, 0.7703, 0.5043], ["O", 0.2336, 0.5012, 0.9499], ["O", 0.2448, 0.1117, 0.531], ["O", 0.1432, 0.3699, 0.7273], ["O", 0.4195, 0.0414, 0.8666], ["Ta", 0.1279, 0.0028, 0.7961], ["O", 0.1858, 0.9783, 0.7437], ["O", 0.4315, 0.8296, 0.8929], ["O", 0.0455, 0.2245, 0.5302], ["O", 0.4312, 0.9035, 0.8074], ["O", 0.6536, 0.1528, 0.9704], ["O", 0.8722, 0.4521, 0.8646], ["O", 0.4093, 0.392, 0.8775], ["O", 0.2207, 0.3256, 0.4877], ["O", 0.1419, 0.8374, 0.8084], ["O", 0.3805, 0.0624, 0.7546], ["O", 0.3709, 0.6729, 0.6561], ["O", 0.9854, 0.1993, 0.9369], ["O", 0.1768, 0.4097, 0.5694], ["Ta", 0.1511, 0.7706, 0.5448], ["O", 0.0749, 0.9853, 0.6586], ["Ta", 0.8492, 0.692, 0.5438], ["O", 0.8502, 0.0406, 0.869], ["O", 0.683, 0.8111, 0.8359], ["O", 0.9145, 0.8885, 0.6276], ["O", 0.7345, 0.5449, 0.8101], ["O", 0.6608, 0.3426, 0.8251], ["Ta", 0.5776, 0.2786, 0.5151], ["Ta", 0.8433, 0.7388, 0.6511], ["O", 0.5756, 0.0674, 0.7945], ["O", 0.0568, 0.2044, 0.8708], ["O", 0.6381, 0.6325, 0.9782], ["O", 0.227, 0.0742, 0.8991], ["Ta", 0.1451, 0.1861, 0.9167], ["O", 0.3758, 0.7784, 0.7324], ["O", 0.572, 0.2519, 0.8828], ["Ta", 0.0656, 0.8299, 0.6494], ["Ta", 0.4078, 0.6567, 0.5943], ["Ta", 0.0871, 0.2774, 0.681], ["O", 0.8459, 0.5887, 0.667], ["O", 0.2937, 0.6596, 0.9047], ["O", 0.5584, 0.6746, 0.7965]]}, "definitions": "The barrier for holes is the channel's valence edge less the insulator's, and that for electrons is the insulator's conduction edge less the channel's. By our own rule, the glass's valence edge passes over one filled level for every 20 anions, which in oxides usually puts it 0.2 to 0.7 eV under the highest, and with nitrogen can put it further. Its conduction edge passes over up to as many empty levels that are spread over fewer than ten atoms.", "run_times": ["r²SCAN and HSE06 on the channel's crystal in our DFT code (8 atoms): 64 s on 16 vCPUs (AMD EPYC).", "melt, quench and vibrations of the glass with PET-MAD, 6 runs (98 atoms): 900 to 1,981 s each on 4 vCPUs (AMD EPYC, Intel Xeon).", "r²SCAN relaxation of the glass in our DFT code, 6 runs (98 atoms): 135 to 507 s each on 16 vCPUs (AMD EPYC, Intel Xeon).", "levels of the glass in our DFT code, once with HSE06 and twice with dielectric-dependent PBE0, 6 runs (98 atoms): 205 to 414 s each on 16 vCPUs (AMD EPYC).", "melt and quench of the insulator on the channel with PET-MAD, 10 runs (247 atoms): 1,082 to 1,344 s each on 16 vCPUs (AMD EPYC).", "r²SCAN relaxation of the stack in our DFT code, 10 runs (247 atoms): 300 to 1,404 s each on 16 vCPUs (AMD EPYC, Intel Xeon)."]}